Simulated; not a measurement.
{"formula": "MnSO3·3H2O", "space_group": "P2_12_12_1", "property": "band gap and magnetic moments under pressure", "method": {"name": "r²SCAN+U+rVV10 (U = 1.7 eV on Mn), from cells of slightly less and more volume with the shape and atoms relaxed, at 0 K", "program": "dft", "known_error": "In our tests of r²SCAN on nine mostly stiff crystals without moments, the gap's dE/d ln V was on average 1.0 eV from the measured one and its dE/dP 7 meV per GPa, though a soft crystal's error per GPa can be many times that, and those tests say nothing of a magnet's slopes."}, "notes": ["Its molecules, chains or layers are only weakly bound to one another, so the modulus, and any slope per GPa, is rough.", "The remaining notes are on the crystal's structure and ground state.", "In our tests on oxides of divalent Mn or Ni, the gap in r²SCAN with a U was mostly too narrow, by up to 1.8 eV.", "r²SCAN+U+rVV10 can choose the wrong magnetic order, or give one to a crystal that really has none."], "values": {"gap_slope_with_pressure_meV_per_GPa": 34.2, "gap_slope_with_log_volume_eV": -1.62, "least_direct_gap_slope_with_log_volume_eV": -1.6, "log_moment_slope_with_log_volume": 0.01, "hydrostatic_bulk_modulus_GPa": 47.5}, "structure": {"cell": {"a": 5.587, "b": 9.466, "c": 9.603}, "sites": [["Mn", "4a", 0.2441, 0.1861, 0.2729], ["H", "4a", -0.0001, 0.7441, 0.5386], ["H", "4a", 0.0111, 0.6031, 0.6259], ["H", "4a", 0.0245, 0.4032, 0.1339], ["H", "4a", 0.1707, 0.972, 0.0659], ["H", "4a", 0.0628, 0.0382, 0.6167], ["H", "4a", 0.1803, 0.7914, 0.3476], ["S", "4a", 0.2393, 0.3421, 0.5615], ["O", "4a", -0.0107, 0.7069, 0.6348], ["O", "4a", 0.0073, 0.7996, 0.3666], ["O", "4a", 0.0106, 0.427, 0.599], ["O", "4a", 0.0566, 0.5778, 0.1342], ["O", "4a", 0.2152, 0.9895, 0.6325], ["O", "4a", 0.2242, 0.6286, 0.9057]], "relaxed_in": "r²SCAN+U+rVV10 (U = 1.7 eV on Mn)", "starting_structure": "a measured one from the Crystallography Open Database"}, "ground_state": {"method": "r²SCAN+U+rVV10", "program": "dft", "energy_above_hull_meV_per_atom": 30, "band_gap_eV": 4.89, "magnetic_order": "antiferromagnetic"}, "notes_on_the_results": {"notes": ["With 2% less and more volume (steps of 0.02 in ln V), and the shape and atoms relaxed, in the same magnetic order, the pressure changes by +1.00 and −0.90 GPa, which is a bulk modulus of 47.5 GPa. Each 1% of volume changes a by 0.24%, b by 0.39% and c by 0.37%.", "The r²SCAN+U+rVV10 gap changes by +30 meV when squeezed and by −35 meV when stretched, so dE/d ln V is −1.62 eV and dE/dP is 34.2 meV per GPa.", "The least direct gap changes by +29 meV when squeezed and by −35 meV when stretched, so its dE/d ln V is −1.60 eV and its dE/dP is 33.8 meV per GPa.", "The integral of the spin density's size, which is 0.36 μB per atom, changes by −0.02% when squeezed and by +0.02% when stretched, so d ln m/d ln V is 0.01."]}, "run_times": {"this_property": ["r²SCAN+U+rVV10 relaxation in a fixed cell, 7 runs (112 atoms, 48 k-points, spin-polarised): from 2.8 min (4 steps) to 7.4 min (8 steps) on 16 vCPUs, summing to 35 min.", "r²SCAN+U+rVV10 single point with band energies, 3 runs (112 atoms, 48 k-points, bands at 66 k-points, spin-polarised): 5.8 to 10 min each on 16 vCPUs (Intel Xeon), summing to 22 min.", "Together these used 15 vCPU-hours."]}}